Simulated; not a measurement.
{"formula": "WCr", "space_group": "Pm-3m", "property": "optical response and colour of a metal", "method": {"name": "r²SCAN", "program": "dft", "known_error": "In our tests on 21 metals, its reflectance near 633 nm missed the measured one by 4 percentage points in the median, but by 19 to 28 in copper, TiN and AuAl₂, and in an earlier test by 38 in VN."}, "notes": ["The spectrum is that of independent particles, without local fields or spin–orbit coupling. The free electrons' damping isn't calculated, but taken as 0.1 eV. The transitions between bands are smeared by 0.1 eV, and their lifetimes, which would smooth peaks and dips, are left out.", "A reflectance is a flat surface's at normal incidence, and the colour is that of its mirror reflection in daylight. They and ε are means over polarisations. The film is free-standing and has that mean ε, and the sunlight is AM1.5G. The sphere is far smaller than the wavelength, and a value for a range is a mean over photon energy.", "These are the figures of the magnetic order that is given, and can change much with that order. The plasma energy and colour can be far off if the moments are false.", "The lowest plasmon is taken as the first energy at which ε₁ rises through zero with an ε₂ under 2, or under 5 if that zero is sharp. The strongest peak of energy loss can lie far higher. Over 8 eV ε₁ often grazes zero, so the plasmon can be many eV wide, and another zero could have counted. Its energy hasn't been tested against measurement.", "The remaining notes are on the crystal's structure and ground state.", "r²SCAN puts the magnetic metals Cr, Fe and Co too low in energy beside many of their compounds, so one that has been made can seem unstable, most of all where that element is among its competing phases."], "caution": "The crystal's structure or ground state is in some doubt; see the notes after the results.", "structure": {"cell": {"a": 3.011}, "sites": [["W", "1a", 0, 0, 0], ["Cr", "1b", 0.5, 0.5, 0.5]], "relaxed_in": "r²SCAN", "starting_structure": "a calculated one from the Alexandria database"}, "values": {"unscreened_plasma_energy_of_free_electrons_eV": 5.12, "lowest_plasmon_eV": 12.37, "interband_onset_eV": null, "reflectance_percent": {"450 nm": 59, "550 nm": 58, "633 nm": 57, "650 nm": 57}, "permittivity_at_633_nm": {"ε1": 6.3, "ε2": 29}, "interband_ε2": {"0.5 eV": 28, "0.75 eV": 47, "1 eV": 66, "1.25 eV": 57, "1.5 eV": 36, "2 eV": 29, "3 eV": 26, "5 eV": 26}, "colour_CIELAB": {"L*": 81, "a*": -1, "b*": -1, "C*": 1}, "sunlight_absorbed_by_an_opaque_piece_percent": 37, "daylight_through_a_10_nm_film_percent": 14, "absorption_of_a_small_sphere_in_water_um2_per_um3": {"400 to 700 nm": 8.6, "700 to 1350 nm": 3.3}, "mean_interband_ε2_from_800_to_2500_nm": 51}, "ground_state": {"method": "r²SCAN", "program": "dft", "energy_above_hull_meV_per_atom": 144, "magnetic_order": "ferromagnetic", "kind_of_order_is_decided_in_this_method": false}, "notes_on_the_results": {"notes": ["The mean ε₁ first rises through zero at 0.59 eV, but with an ε₂ of 43 that is too damped to count as a plasmon. The lowest zero that is sharp, or has little loss, is the plasmon at 12.37 eV.", "Up to 8 eV, the mean ε₂ of the transitions between bands has local peaks of 74 at 1.1 eV and 26 at 5.0 eV. It is already over 1 at 0.3 eV, the lowest energy that is looked at, so no onset is given. A clear window, in which it stays under 1 just above the plasmon, is looked for only where the plasmon lies under 5 eV.", "Between 0.5 and 5 eV, a small sphere of it in water absorbs with its most prominent peak at 4.36 eV, where its cross-section for each volume is 25 μm² per μm³ and ε is −1.3 + 18i. The sphere's plasmon needs ε₁ near −3.5 and a small ε₂.", "The remaining notes are on the crystal's structure and ground state.", "The magnetic order is undecided, since the lowest states are too close to rank with confidence. DFT often gives a metal weak moments that the real one lacks, so this one's may not be real."]}, "run_times": {"this_property": ["r²SCAN single point with independent-particle optics (2 atoms, 8,788 k-points, 36 bands, k·p interpolation between the k-points, spin-polarised): 35 s on 4 vCPUs (AMD EPYC)."]}}